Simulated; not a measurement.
{"formula": "WCo2B4", "space_group": "Immm", "property": "relaxed structure and formation energy", "method": {"name": "r²SCAN", "program": "our DFT code", "known_error": "On alloys and other crystals with few anions or none in our tests, it missed measured formation enthalpies by 0.05 eV per atom and volumes by 1.5% on average. Its competing phases and elements may have used any of our builds. Put on one zero, their energies agreed within 0.13 meV per atom in nine of ten, but about one magnetic run in fifty ended in another state."}, "notes": ["A learned potential took the relaxation's first steps, and DFT finished it. No distortion of lower symmetry was looked for, except any that an order of spins or orbitals brings, so the crystal may be unstable against one.", "The values with spin–orbit coupling rest on a further run, with no atom moved. All the others leave it out. In our tests on six compounds, our DFT code and VASP differed by 0.01 eV per atom on average in the coupling's effect on the formation energy.", "The hull is built from a list of measured and predicted phases of these elements, in the same method. Most of those were relaxed by a learned potential and then loosely by DFT, which in a few left the potential's cell as it was.", "In our tests the cohesive energies of 22 transition metals missed by 0.4 eV per atom on average, and a compound carries its elements' errors in proportion.", "The states at the Fermi level are averaged over about 0.1 eV.", "A label such as B1 counts that element's sites, in the structure's order.", "The formation energy is relative to bcc W, ferromagnetic fcc Co (lower in r²SCAN than its usual form) and α-rhombohedral B.", "Our list of phases has no other structure of this formula, so none was compared.", "r²SCAN puts the magnetic metals Cr, Fe and Co too low in energy beside many of their compounds, so one that has been made can seem unstable, most of all where that element is among its competing phases. In our tests, the formation energies of CoSb, Co₂P, Zr₂Co, HfCo₂, FeGe, FeSi and Cr₃Si lay about 0.1 to 0.2 eV per atom above measured ones, but those of Pt's alloys with Cr or Fe (CrPt₃, FePt, FePt₃ and Fe₃Pt) lay about as far below."], "structure": {"cell": {"a": 3.011, "b": 3.057, "c": 12.358}, "sites": [["W", "2a", 0, 0, 0], ["Co", "4j", 0.5, 0, 0.1854], ["B", "4i", 0, 0, 0.4251], ["B", "4j", 0.5, 0, 0.3478]], "relaxed_in": "r²SCAN", "before_relaxation": {"source": "a calculated one, made by putting other elements into a structure from the Materials Project or the Crystallography Open Database and relaxing it with the learned potential PET-OMat", "space_group": "Immm", "cell": {"a": 3.037, "b": 3.069, "c": 12.421}, "sites": [["W", "2a", 0, 0, 0], ["Co", "4j", 0.5, 0, 0.1853], ["B", "4i", 0, 0, 0.4251], ["B", "4j", 0.5, 0, 0.3486]]}}, "values": {"formation_energy_eV_per_atom": -0.286, "energy_above_hull_meV_per_atom": 36, "cohesive_energy_eV_per_atom": 6.31, "band_gap_eV": 0.0, "states_at_fermi_level_per_eV_per_atom": 0.22, "unenhanced_sommerfeld_coefficient_mJ_per_K2_per_mol_of_atoms": 0.53, "density_g_per_cm3": 10.07, "volume_Å3_per_atom": 8.12, "magnetic_order": "none", "formation_energy_with_spin_orbit_eV_per_atom": -0.275, "band_gap_with_spin_orbit_eV": 0.0, "states_at_fermi_level_with_spin_orbit_per_eV_per_atom": 0.23, "dimensions_of_bonding": 3, "is_polar": false, "nearest_neighbours_Å": {"B–B": 1.78, "Co–B": 2.01, "W–B": 2.34}, "neighbours": {"W": "12 B (8 at 2.34 and 4 at 2.42 Å), 4 Co at 2.74 Å and 4 W (2 at 3.01 and 2 at 3.06 Å)", "Co": "7 B (1 at 2.01, 2 at 2.05 and 4 at 2.18 Å), 4 Co at 2.67 Å and 2 W at 2.74 Å", "B1": "3 B (2 at 1.78 and 1 at 1.85 Å), 2 Co at 2.05 Å and 4 W at 2.34 Å", "B2": "2 B at 1.78 Å (115° apart), 5 Co (1 at 2.01 and 4 at 2.18 Å) and 2 W at 2.42 Å"}, "lowest_mixture_of_other_formulas": [{"formula": "CoB", "space_group": "Pnma", "share_of_atoms": 0.571, "formation_energy_eV_per_atom": -0.287, "structure_is_from": "the Materials Project"}, {"formula": "WB2", "space_group": "P6_3/mmc", "share_of_atoms": 0.429, "formation_energy_eV_per_atom": -0.367, "structure_is_from": "our own calculations"}], "energy_above_that_mixture_meV_per_atom": 36}, "notes_on_the_results": {"notes": ["The relaxed crystal is itself among the listed phases, one built by analogy.", "No lower state came from starting with parallel or opposed spins.", "Its electrons could fill whole bands, but these overlap the next by at least 1.42 eV."]}, "run_times": {"relaxation_and_ground_state": ["The learned potential PET-OMat, first guess at the structure, which DFT may not use (7 atoms): 7 s on 4 vCPUs (AMD EPYC).", "Our DFT code, r²SCAN single point, 11 runs: from 5 s (7 atoms, 512 k-points, light settings) to 36 s (14 atoms, 256 k-points, spin-polarised, light settings) on 4 vCPUs (Intel Xeon), summing to 2.7 min.", "Our DFT code, r²SCAN single point (7 atoms, 512 k-points, spin-polarised, light settings): 4 s on 16 vCPUs (AMD EPYC).", "Our DFT code, r²SCAN relaxation (7 atoms, 675 k-points, 7 steps): 4 s on one H100 GPU.", "Our DFT code, r²SCAN single point with band energies (7 atoms, 800 k-points, bands at 623 k-points): 9 s on 4 vCPUs (AMD EPYC 9R45).", "Our DFT code, r²SCAN single point with density of states (7 atoms, 480 k-points, 3,840-point k-mesh for the density of states): 6 s on 4 vCPUs (AMD EPYC 9R45).", "Our DFT code, r²SCAN+SOC single point with density of states (7 atoms, 480 k-points, 3,840-point k-mesh for the density of states): 4 s on one H100 GPU.", "Together these used 13 vCPU-minutes and 7 s of an H100."]}}